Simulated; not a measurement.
{"material": "Au(111) on ZrN(001) (rock salt structure)", "family": "metal films on conducting carbides and nitrides", "design": {"metal": "Au(111)", "substrate": "ZrN(001)"}, "interface": "Au(111) on ZrN(001) (rock salt structure)", "metal_structure": "fcc", "model": "A clean film on a clean face, at 0 K. It is strained to a common cell with at least six of its atoms to a layer, and never to a smaller one or a multiple of that, even where the two lattices match, so it usually meets the face at many different sites. The work of adhesion is the work to part them, or twice the metal's surface energy if that is less. The contact angle follows from it by the Young–Dupré equation.", "method": "r²SCAN+rVV10 with PAW at 450 eV, in the DFT code. The learned potential PET-MAD searched for the face's reconstruction and the film's placing, and DFT relaxed the lowest that it found, with the ceramic's lower half held and the film's outer layers rigid. There is no dipole correction. Each material's crystal and surface energy, and an insulator's band edges, were calculated once beforehand, and aren't among this design's timed runs.", "check_against_measurements": {"summary": "The work of adhesion was compared with published wetting, mostly read at second hand (Samsonov 1980, Xiao 1996, Nicholas 1998, Frage 2002, and others). Nearly all is of liquid drops, whose works were divided by 0.78, the median ratio of the liquids' measured tensions to the calculated surface energies. Only six pairs on these crystals were scored, too few for a verdict. Changes between Ag, Cu, Co and Ni on TiN were 0.89 J/m² off, against 1.68 for predicting none. The one change of substrate was 2.7 J/m² off, against a single doubtful angle for Co on ZrN, so the least change is supported only for a change of metal. On TiN and TiC, Ag, Cu, Co and Sn came out 0.5 to 1.2 J/m² too high. Pairs that reacted in the laboratory or were disputed were left out, though some are allowed here, such as Co on TiC. The angle was not scored, and the height is unchecked. Those six are all on the rock salt structure. Two that were found later, Cu on Mo₂C and Ag on Ti₂SnC, were missed by 0.1 and 0.2 J/m². The second was calculated to wet fully, so its value is just twice silver's surface energy. The other structures are unchecked, as are films of Sb, Bi and compounds.", "properties": {"work of adhesion": {"bar": "missed, with an error in a change of 1.30 J/m² where at most 0.45 was allowed, on 4 independent changes where 8 were needed", "least_change_taken_as_resolved": "1.5 J/m²"}}}, "work_of_adhesion_J_per_m2": 2.35, "work_to_part_J_per_m2": 2.35, "work_to_part_before_sides_relax_J_per_m2": 3.1, "work_to_part_by_PET_MAD_J_per_m2": 1.49, "given_back_as_sides_relax_J_per_m2": {"film": 0.02, "ceramic": 0.72}, "contact_angle_degrees": 23, "metal_surface_energy_J_per_m2": 1.22, "ceramic_surface_energy_mean_of_both_faces_J_per_m2": 1.92, "first_layer_above_highest_ceramic_atom_angstrom": 2.65, "first_layer_to_nearest_ceramic_atom": {"Au–Zr": {"least_angstrom": 2.81, "mean_angstrom": 2.97, "film_atoms": 15, "film_atoms_near_the_least": 15, "near_means_within_angstrom": 0.35}, "Au–N": {"least_angstrom": 2.95, "mean_angstrom": 3.21, "film_atoms": 15, "film_atoms_near_the_least": 10, "near_means_within_angstrom": 0.35}}, "in_the_top_angstrom_of_a_cell_of_the_bare_face": "1 N and 1 Zr", "area_angstrom2": 104.8, "film_principal_strains": [-0.0015, -0.0392], "angle_as_laid_between_film_shortest_in_plane_bond_and_face_shortest_repeat_degrees": 4.4, "k_mesh": [3, 3, 1], "structure_relaxed_by_PET_MAD": {"cell_angstrom": [[3.237, 9.71, 0.0], [-9.71, 3.237, 0.0], [0.0, 0.0, 28.227]], "elements": ["Zr", "Zr", "Zr", "Zr", "Zr", "Zr", "Zr", "Zr", "Zr", "Zr", "N", "N", "N", "N", "N", "N", "N", "N", "N", "N", "Zr", "Zr", "Zr", "Zr", "Zr", "Zr", "Zr", "Zr", "Zr", "Zr", "N", "N", "N", "N", "N", "N", "N", "N", "N", "N", "Zr", "Zr", "Zr", "Zr", "Zr", "Zr", "Zr", "Zr", "Zr", "Zr", "N", "N", "N", "N", "N", "N", "N", "N", "N", "N", "Zr", "Zr", "Zr", "Zr", "Zr", "Zr", "Zr", "Zr", "Zr", "Zr", "N", "N", "N", "N", "N", "N", "N", "N", "N", "N", "Au", "Au", "Au", "Au", "Au", "Au", "Au", "Au", "Au", "Au", "Au", "Au", "Au", "Au", "Au", "Au", "Au", "Au", "Au", "Au", "Au", "Au", "Au", "Au", "Au", "Au", "Au", "Au", "Au", "Au", "Au", "Au", "Au", "Au", "Au", "Au", "Au", "Au", "Au", "Au", "Au", "Au", "Au", "Au", "Au", "Au", "Au", "Au", "Au", "Au", "Au", "Au", "Au", "Au", "Au", "Au", "Au", "Au", "Au", "Au"], "positions_angstrom": [[-4.855, 4.854, 5.649], [-4.855, 8.091, 5.649], [-4.855, 11.328, 5.649], [-1.618, 4.854, 5.649], [-1.618, 8.091, 5.649], [-1.618, 11.328, 5.649], [-8.092, 4.854, 5.649], [1.618, 4.854, 5.649], [1.618, 8.091, 5.649], [-1.618, 1.618, 5.649], [-6.473, 6.472, 5.5], [-6.473, 9.709, 5.5], [-6.473, 12.946, 5.5], [-3.236, 6.472, 5.5], [-3.236, 9.709, 5.5], [-6.473, 3.236, 5.5], [0.0, 3.236, 5.5], [0.0, 6.472, 5.5], [0.0, 9.709, 5.5], [-3.236, 3.236, 5.5], [-6.473, 3.236, 7.828], [-6.473, 6.473, 7.828], [-6.473, 9.71, 7.828], [-3.236, 3.236, 7.828], [-3.236, 6.473, 7.828], [-3.236, 9.71, 7.828], [0.0, 0.0, 7.828], [0.0, 3.236, 7.828], [0.0, 6.473, 7.828], [-0.0, 9.71, 7.828], [-4.855, 4.855, 7.828], [-4.855, 8.091, 7.828], [-4.855, 11.328, 7.828], [-1.618, 4.855, 7.828], [-1.618, 8.091, 7.828], [-4.855, 1.618, 7.828], [-8.091, 4.855, 7.828], [1.618, 4.855, 7.828], [1.618, 8.091, 7.828], [-1.618, 1.618, 7.828], [-4.852, 4.854, 10.117], [-4.86, 8.092, 10.115], [-4.863, 11.329, 10.111], [-1.617, 4.852, 10.12], [-1.612, 8.089, 10.115], [-4.846, 1.617, 10.115], [-8.096, 4.858, 10.112], [1.617, 4.86, 10.118], [1.618, 8.094, 10.12], [-1.618, 1.618, 10.122], [-6.471, 6.476, 10.241], [-6.471, 9.712, 10.246], [0.004, 0.001, 10.246], [-3.233, 6.471, 10.238], [-3.233, 9.709, 10.228], [-6.47, 3.237, 10.23], [0.004, 3.238, 10.247], [0.004, 6.474, 10.248], [0.004, 9.71, 10.245], [-3.232, 3.234, 10.245], [-6.474, 3.252, 12.49], [-6.481, 6.507, 12.534], [-6.478, 9.728, 12.564], [-3.224, 3.21, 12.568], [-3.23, 6.43, 12.523], [-3.234, 9.687, 12.487], [-0.001, -0.007, 12.558], [0.004, 3.234, 12.545], [0.009, 6.492, 12.554], [0.013, 9.719, 12.565], [-4.855, 4.852, 12.315], [-4.848, 8.087, 12.317], [-4.842, 11.33, 12.316], [-1.616, 4.843, 12.317], [-1.623, 8.081, 12.318], [-4.862, 1.614, 12.314], [-8.081, 4.866, 12.321], [-8.088, 8.106, 12.319], [1.622, 8.1, 12.313], [-1.608, 1.614, 12.314], [-7.493, 18.595, 15.264], [-7.744, 15.787, 15.245], [-4.727, 22.642, 15.236], [-4.938, 19.772, 15.239], [-9.875, 20.102, 15.327], [-10.083, 17.308, 15.282], [-10.276, 14.495, 15.231], [-7.246, 21.392, 15.237], [-12.298, 21.518, 15.274], [-12.495, 18.726, 15.314], [-12.698, 15.943, 15.337], [-9.668, 22.88, 15.342], [-5.173, 16.95, 15.254], [-15.131, 17.397, 15.237], [-12.117, 24.317, 15.22], [-6.581, 19.912, 17.831], [-6.805, 17.101, 17.837], [-7.026, 14.292, 17.828], [-4.006, 21.192, 17.829], [-8.948, 21.425, 17.85], [-9.168, 18.619, 17.847], [-9.387, 15.811, 17.832], [-6.365, 22.717, 17.824], [-11.343, 22.929, 17.83], [-11.552, 20.129, 17.848], [-11.761, 17.326, 17.852], [-8.734, 24.23, 17.849], [-13.933, 21.62, 17.842], [-14.152, 18.812, 17.839], [-14.369, 16.013, 17.826], [-5.652, 21.269, 20.36], [-5.868, 18.464, 20.36], [-6.084, 15.659, 20.36], [-6.299, 12.854, 20.36], [-8.025, 22.779, 20.36], [-8.241, 19.974, 20.36], [-8.457, 17.169, 20.36], [-8.673, 14.364, 20.36], [-10.399, 24.29, 20.36], [-10.615, 21.485, 20.36], [-10.83, 18.68, 20.36], [-11.046, 15.875, 20.36], [-12.988, 22.995, 20.36], [-13.204, 20.19, 20.36], [-13.42, 17.385, 20.36], [-7.522, 18.536, 22.727], [-7.738, 15.731, 22.727], [-4.717, 22.636, 22.727], [-4.933, 19.831, 22.727], [-9.895, 20.046, 22.727], [-10.111, 17.241, 22.727], [-10.327, 14.436, 22.727], [-7.306, 21.341, 22.727], [-12.269, 21.557, 22.727], [-12.485, 18.752, 22.727], [-12.7, 15.947, 22.727], [-9.68, 22.851, 22.727], [-5.148, 17.026, 22.727], [-15.074, 17.457, 22.727], [-12.053, 24.362, 22.727]]}, "structure_relaxed_by_DFT": {"cell_angstrom": [[3.237, 9.71, 0.0], [-9.71, 3.237, 0.0], [0.0, 0.0, 28.227]], "elements": ["Zr", "Zr", "Zr", "Zr", "Zr", "Zr", "Zr", "Zr", "Zr", "Zr", "N", "N", "N", "N", "N", "N", "N", "N", "N", "N", "Zr", "Zr", "Zr", "Zr", "Zr", "Zr", "Zr", "Zr", "Zr", "Zr", "N", "N", "N", "N", "N", "N", "N", "N", "N", "N", "Zr", "Zr", "Zr", "Zr", "Zr", "Zr", "Zr", "Zr", "Zr", "Zr", "N", "N", "N", "N", "N", "N", "N", "N", "N", "N", "Zr", "Zr", "Zr", "Zr", "Zr", "Zr", "Zr", "Zr", "Zr", "Zr", "N", "N", "N", "N", "N", "N", "N", "N", "N", "N", "Au", "Au", "Au", "Au", "Au", "Au", "Au", "Au", "Au", "Au", "Au", "Au", "Au", "Au", "Au", "Au", "Au", "Au", "Au", "Au", "Au", "Au", "Au", "Au", "Au", "Au", "Au", "Au", "Au", "Au", "Au", "Au", "Au", "Au", "Au", "Au", "Au", "Au", "Au", "Au", "Au", "Au", "Au", "Au", "Au", "Au", "Au", "Au", "Au", "Au", "Au", "Au", "Au", "Au", "Au", "Au", "Au", "Au", "Au", "Au"], "positions_angstrom": [[-4.855, 4.854, 5.649], [-4.855, 8.091, 5.649], [-4.855, 11.328, 5.649], [-1.618, 4.854, 5.649], [-1.618, 8.091, 5.649], [-1.618, 11.328, 5.649], [-8.092, 4.854, 5.649], [1.618, 4.854, 5.649], [1.618, 8.091, 5.649], [-1.618, 1.618, 5.649], [-6.473, 6.472, 5.5], [-6.473, 9.709, 5.5], [-6.473, 12.946, 5.5], [-3.236, 6.472, 5.5], [-3.236, 9.709, 5.5], [-6.473, 3.236, 5.5], [0.0, 3.236, 5.5], [0.0, 6.472, 5.5], [0.0, 9.709, 5.5], [-3.236, 3.236, 5.5], [-6.473, 3.236, 7.828], [-6.473, 6.473, 7.828], [-6.473, 9.71, 7.828], [-3.236, 3.236, 7.828], [-3.236, 6.473, 7.828], [-3.236, 9.71, 7.828], [0.0, 0.0, 7.828], [0.0, 3.236, 7.828], [0.0, 6.473, 7.828], [0.0, 9.71, 7.828], [-4.855, 4.855, 7.828], [-4.855, 8.091, 7.828], [-4.855, 11.328, 7.828], [-1.618, 4.855, 7.828], [-1.618, 8.091, 7.828], [-4.855, 1.618, 7.828], [-8.091, 4.855, 7.828], [1.618, 4.855, 7.828], [1.618, 8.091, 7.828], [-1.618, 1.618, 7.828], [-4.851, 4.855, 10.11], [-4.859, 8.091, 10.11], [-4.861, 11.33, 10.108], [-1.615, 4.851, 10.111], [-1.612, 8.088, 10.11], [-4.847, 1.618, 10.11], [-8.094, 4.86, 10.108], [1.618, 4.862, 10.108], [1.619, 8.095, 10.107], [-1.617, 1.618, 10.108], [-6.472, 6.476, 10.231], [-6.472, 9.713, 10.236], [0.003, 0.002, 10.235], [-3.235, 6.472, 10.228], [-3.235, 9.709, 10.22], [-6.471, 3.238, 10.221], [0.003, 3.239, 10.235], [0.001, 6.475, 10.236], [0.001, 9.71, 10.235], [-3.235, 3.235, 10.235], [-6.474, 3.252, 12.497], [-6.483, 6.507, 12.534], [-6.486, 9.73, 12.557], [-3.219, 3.212, 12.561], [-3.23, 6.435, 12.525], [-3.235, 9.692, 12.495], [-0.009, -0.003, 12.549], [0.001, 3.237, 12.538], [0.011, 6.492, 12.544], [0.019, 9.719, 12.556], [-4.855, 4.854, 12.294], [-4.848, 8.092, 12.296], [-4.84, 11.332, 12.297], [-1.62, 4.851, 12.291], [-1.628, 8.086, 12.296], [-4.863, 1.616, 12.293], [-8.078, 4.863, 12.299], [-8.087, 8.102, 12.29], [1.619, 8.099, 12.279], [-1.613, 1.618, 12.28], [-7.505, 18.602, 15.2], [-7.749, 15.788, 15.189], [-4.733, 22.642, 15.185], [-4.948, 19.778, 15.178], [-9.899, 20.065, 15.28], [-10.105, 17.277, 15.233], [-10.297, 14.482, 15.169], [-7.268, 21.394, 15.171], [-12.304, 21.532, 15.213], [-12.506, 18.741, 15.271], [-12.721, 15.946, 15.294], [-9.69, 22.858, 15.299], [-5.181, 16.952, 15.18], [-15.136, 17.4, 15.162], [-12.116, 24.323, 15.151], [-6.589, 19.915, 17.744], [-6.812, 17.105, 17.745], [-7.036, 14.297, 17.742], [-4.017, 21.198, 17.745], [-8.955, 21.426, 17.768], [-9.175, 18.619, 17.767], [-9.396, 15.813, 17.75], [-6.375, 22.72, 17.739], [-11.351, 22.937, 17.752], [-11.559, 20.137, 17.77], [-11.768, 17.329, 17.774], [-8.741, 24.232, 17.767], [-13.943, 21.626, 17.756], [-14.16, 18.819, 17.759], [-14.376, 16.02, 17.749], [-5.648, 21.265, 20.21], [-5.864, 18.46, 20.21], [-6.08, 15.655, 20.21], [-6.296, 12.85, 20.21], [-8.022, 22.775, 20.21], [-8.238, 19.97, 20.21], [-8.453, 17.165, 20.21], [-8.669, 14.36, 20.21], [-10.395, 24.286, 20.21], [-10.611, 21.481, 20.21], [-10.827, 18.676, 20.21], [-11.043, 15.871, 20.21], [-12.984, 22.991, 20.21], [-13.2, 20.186, 20.21], [-13.416, 17.381, 20.21], [-7.518, 18.532, 22.578], [-7.734, 15.727, 22.578], [-4.713, 22.631, 22.578], [-4.929, 19.826, 22.578], [-9.892, 20.042, 22.578], [-10.108, 17.237, 22.578], [-10.323, 14.432, 22.578], [-7.303, 21.337, 22.578], [-12.265, 21.553, 22.578], [-12.481, 18.748, 22.578], [-12.697, 15.943, 22.578], [-9.676, 22.847, 22.578], [-5.145, 17.022, 22.578], [-15.07, 17.453, 22.578], [-12.05, 24.358, 22.578]]}, "run_times": ["search of a film's placings with PET-MAD (140 atoms): 51 s on 16 vCPUs (AMD EPYC).", "r²SCAN+rVV10 relaxation of a slab, 5 runs (60 to 140 atoms): 56 to 346 s each on 16 vCPUs (AMD EPYC, Intel Xeon)."]}